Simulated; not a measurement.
{"formula": "BaV2O5(SeO3)", "space_group": "Pnma", "property": "relaxed structure and ground state", "method": {"name": "PBEsol", "program": "dft", "in_general": "The crystal is relaxed with density functional theory in a plane-wave PAW code, using PBEsol, a GGA functional, with spin. DFT starts from a learned potential's guess (PET-MAD or PET-OMat) where that lies near the starting structure, and from the starting structure too where the guess goes far. A few collinear magnetic orders are tried wherever a moment survives, and the relaxation keeps the starting symmetry unless such an order lowers it. All this is at 0 K, for perfectly ordered crystals, without zero-point energy, spin–orbit coupling, a Hubbard U or long-range dispersion forces."}, "structure": {"cell": {"a": 13.944, "b": 5.352, "c": 8.962}, "sites": [["Ba", "4c", 0.0794, 0.25, 0.1991], ["V", "4c", 0.2867, 0.25, 0.4411], ["V", "4c", 0.3401, 0.25, 0.0321], ["Se", "4c", 0.1023, 0.25, 0.7791], ["O", "4c", 0.2753, 0.25, 0.1896], ["O", "4c", 0.3031, 0.25, 0.617], ["O", "4c", 0.4529, 0.25, 0.0817], ["O", "4c", 0.4838, 0.25, 0.7379], ["O", "8d", 0.1121, 0.0032, 0.9081], ["O", "8d", 0.1917, 0.0138, 0.4231]], "relaxed_in": "PBEsol", "starting_structure": "a measured one from the Crystallography Open Database", "before_relaxation": {"space_group": "Pnma", "cell": {"a": 13.929, "b": 5.379, "c": 8.985}, "sites": [["Ba", "4c", 0.0768, 0.25, 0.1924], ["V", "4c", 0.2851, 0.25, 0.4332], ["V", "4c", 0.3419, 0.25, 0.0232], ["Se", "4c", 0.1009, 0.25, 0.779], ["O", "4c", 0.2772, 0.25, 0.18], ["O", "4c", 0.3011, 0.25, 0.6082], ["O", "4c", 0.4542, 0.25, 0.073], ["O", "4c", 0.4826, 0.25, 0.74], ["O", "8d", 0.1099, 0.0047, 0.9034], ["O", "8d", 0.1913, 0.0127, 0.4135]]}}, "values": {"volume_Å3_per_atom": 13.93, "density_g_per_cm3": 4.43, "formation_energy_eV_per_atom": -2.198, "band_gap_eV": 1.87, "least_direct_gap_eV": 1.92, "magnetic_order": "none"}, "measured": ["Measured at an unlisted temperature: a = 13.929 Å, b = 5.379 Å and c = 8.985 Å (Yeon et al., Inorganic Chemistry, 2011; COD 4327889). The relaxed volume is 0.7% smaller. In the measured cell, the relaxed fractional coordinates put every atom within 0.09 Å of its measured place."], "notes_on_the_results": {"notes": ["Relaxed BaV₂O₅(SeO₃): space group Pnma, 48 atoms in the primitive cell, 13.93 Å³ per atom, 4.43 g/cm³", "Neighbours: Ba has 12 O at 2.64 to 3.22 Å. V1 has 6 O (1 at 1.59, 4 at 1.84 to 1.98 and 1 at 2.26 Å) [VO₆ octahedron, uneven bonds, angles 82 to 101°]. V2 has 4 O (1 at 1.63, 1 at 1.68 and 2 at 1.77 Å) [VO₄ tetrahedron, angles 106 to 113°]. Se has 3 O (1 at 1.66 and 2 at 1.76 Å) [SeO₃ trigonal pyramid]. O1 has 2 V at 1.68 and 2.26 Å (143° apart) and 1 Ba at 2.73 Å. O2 has 1 V at 1.59 Å and 2 Ba at 3.22 Å. O3 has 1 V at 1.63 Å and 1 Ba at 2.64 Å. O4 has 1 Se at 1.66 Å and 2 Ba at 2.84 Å. O5 has 1 Se at 1.76 Å, 1 V at 1.98 Å (Se–O–V 132°) and 2 Ba at 2.96 and 3.15 Å. O6 has 2 V at 1.77 and 1.84 Å (133° apart) and 1 Ba at 2.84 Å. The shortest V–V distance is 3.31 Å and Ba–V 3.61 Å.", "DFT ends in this structure both from the starting structure and from a learned potential's guess.", "Formation energy: −2.198 eV per atom, from bcc Ba (space group Im-3m), bcc V (space group Im-3m), trigonal Se (space group P3_121) and O₂ molecules.", "Magnetism: no moments survive from a start with parallel spins.", "Band gap (PBEsol): 1.87 eV, indirect, from the zone-boundary point k = (0, 0.5, 0.5) to Γ. The least direct gap is 1.92 eV, at Γ. Here k is in the reciprocal axes of the conventional cell."]}, "run_times": {"this_calculation": ["The learned potential PET-OMat, first guess at the structure, which DFT may not use (48 atoms): 17 s on 4 vCPUs (AMD EPYC).", "PBEsol single point, 2 runs (48 atoms, 16 k-points, spin-polarised): 50 to 55 s each on 4 vCPUs (AMD EPYC).", "PBEsol single point (48 atoms, 60 k-points): 17 s on 16 vCPUs (Intel Xeon).", "PBEsol relaxation, 2 runs (48 atoms): 27 s (16 k-points, 10 steps) and 56 s (12 k-points, 9 steps) on 16 vCPUs (Intel Xeon).", "PBEsol single point with band energies, 2 runs (48 atoms, 16 k-points): 12 s (bands at 10 k-points) and 40 s (bands at 47 k-points) on 16 vCPUs (AMD EPYC).", "Together these used 49 vCPU-minutes."]}}